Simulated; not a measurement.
{"formula": "BaBi2B4O10", "space_group": "P2_1/c", "property": "surface energy and band edges", "of": {"face": "(0 1 0)", "termination": "half a plane of O, with O at 0.45 Å, BaBO2 at 0.60 Å, B at 0.73 Å, BO at 0.84 Å, Bi at 0.99 Å, O at 1.08 Å, Bi at 1.17 Å, BO at 1.37 Å, 2 O at 1.51 Å, 2 O at 1.75 Å, BO at 1.90 Å, Bi at 2.09 Å, O at 2.18 Å, Bi at 2.28 Å, BO at 2.42 Å, B at 2.53 Å, BaBO2 at 2.66 Å, O at 2.81 Å and 4 O at 3.23 Å beneath it as cut"}, "method": {"name": "r²SCAN on a slab, with HSE06 for the band edges that are marked so", "program": "dft", "known_error": "In our tests on ten faces, ionisation energies were on average 0.4 eV off in HSE06 and 0.8 in r²SCAN, and up to 1.1 and 1.7 too low (MgO), and seven faces' affinities 0.3 and 0.4 eV off on average, and up to 0.9 and 1.2; the surface energy is untested."}, "notes": ["The cut parts groups that share a corner in the crystal, and leaves the bridging O on only one of them. Such a face may bond again in a way that wasn't found, and lie much lower.", "The band edges are the crystal's own, and leave out the face's states in the gap.", "The cut leaves half of one plane on each side, and a face that ends in a whole plane can have very different values.", "The cut breaks 8.1 Ba–O (2.76 to 3.19 Å), 4.8 Bi–O (2.13 to 2.60 Å) and 4.8 B–O (1.35 to 1.45 Å) bonds per nm², besides 1.6 Bi–O (2.91 Å) contacts, for the two new faces together.", "The slab is bare and stoichiometric. A learned potential (PET-OMat) chose its cut and starting positions, from which r²SCAN relaxed it, with its middle held. A reconstruction may have been missed.", "The remaining notes are on the crystal's structure and ground state.", "With spin–orbit coupling a gap in r²SCAN is usually too narrow, so it needn't be nearer the real one than the gap without."], "caution": "Some of these results are doubtful; see the notes after them.", "structure": {"cell": {"a": 10.173, "b": 6.392, "c": 12.491, "beta": 102.99}, "sites": [["Ba", "4e", 0.1276, 0.0936, 0.3765], ["Bi", "4e", 0.273, 0.6493, 0.6283], ["Bi", "4e", 0.4834, 0.178, 0.6169], ["B", "4e", 0.0063, 0.1094, 0.1048], ["B", "4e", 0.1971, 0.1292, 0.659], ["B", "4e", 0.2166, 0.5842, 0.3276], ["B", "4e", 0.3879, 0.2049, 0.8297], ["O", "4e", 0.0556, 0.5818, 0.6374], ["O", "4e", 0.0889, 0.2353, 0.5766], ["O", "4e", 0.1264, 0.6641, 0.3996], ["O", "4e", 0.1323, 0.0083, 0.73], ["O", "4e", 0.2733, 0.5024, 0.0966], ["O", "4e", 0.2874, 0.7272, 0.7982], ["O", "4e", 0.2889, 0.2124, 0.2257], ["O", "4e", 0.313, 0.0653, 0.8885], ["O", "4e", 0.4385, 0.124, 0.4054], ["O", "4e", 0.4959, 0.0965, 0.7901]], "relaxed_in": "r²SCAN", "starting_structure": "a calculated one from the Materials Project", "slab": {"atoms": 204, "thickness_A": 19.2, "surface_cell": {"a": 10.17, "b": 12.49, "gamma": 103.0}}}, "values": {"surface_energy_J_per_m2": 0.82, "ionisation_energy_eV": 6.48, "electron_affinity_eV": 2.56, "ionisation_energy_hse06_eV": 7.05, "electron_affinity_hse06_eV": 2.35, "gap_at_face_eV": 2.62, "filled_surface_states_above_valence_top_eV": 0.72, "empty_surface_states_below_conduction_bottom_eV": 0.58, "tensile_surface_stress_averaged_over_directions_N_per_m": 0.3, "outer_atoms_move_out_from_slab_middle_A": {"O": {"least": -0.41, "greatest": -0.26}}}, "ground_state": {"method": "r²SCAN", "program": "dft", "energy_above_hull_meV_per_atom": 0, "magnetic_order": "none"}, "notes_on_the_results": {"notes": ["Relaxing forms new B–O bonds of 1.33 Å in place of severed ones.", "It moves O atoms by up to 2.1 Å, so the values are of a face that has rearranged, and may no longer end as it was cut.", "The face's states suggest that broken B–O bonds are left dangling, and a face that rebonds can have a far lower energy and other band edges.", "The values leave out spin–orbit coupling, which takes the crystal's gap from 3.92 to 3.51 eV, and can move both band edges.", "Another cut of this face gives 0.94 J/m².", "The remaining notes are on the crystal's structure and ground state.", "The ground state's band edges weren't searched for again with spin–orbit coupling, so its gap with that may be too wide.", "Without spin–orbit coupling, a wide gap in r²SCAN of an oxide of Bi is typically within about 10% of the measured edge of absorption."]}, "run_times": {"this_property": ["The learned potential PET-OMat, first guess at the structure, which DFT may not use (68 atoms): 29 s on 4 vCPUs (AMD EPYC).", "The learned potential PET-OMat, screening and relaxations of candidate slabs, 6 runs: from 11 s (at most 128 atoms) to 21 min (at most 200 atoms, 8 faces) on 16 vCPUs (AMD EPYC), summing to 42 min.", "r²SCAN relaxation in a fixed cell, 8 runs (cell with vacuum): from 28 s (68 atoms, 6 k-points, 7 steps) to 3.1 min (204 atoms, 4 k-points, 9 steps) on 16 vCPUs, summing to 14 min.", "r²SCAN single point, 15 runs: from 12 s (68 atoms, 16 k-points) to 1.8 min (204 atoms, 4 k-points, cell with vacuum) on 16 vCPUs (AMD EPYC), summing to 11 min.", "r²SCAN single point with band energies, 6 runs: from 11 s (68 atoms, 12 k-points, bands at 1 k-point) to 4.9 min (204 atoms, 4 k-points, bands at 14 k-points, cell with vacuum) on 16 vCPUs, summing to 15 min.", "HSE06 single point with band energies (68 atoms, 12 k-points, bands at 2 k-points): 46 s on 32 vCPUs (AMD EPYC).", "HSE06 single point, 4 runs (cell with vacuum): from 52 s (68 atoms, 4 k-points) to 4.2 min (136 atoms, 2 k-points) on 16 vCPUs, summing to 9.8 min.", "Together these used 25 vCPU-hours.", "These runs were for 4 cuts of its faces together."]}}